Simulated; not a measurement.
{"material": "amorphous SiO₂/largely crystalline HfO₂ with an oxide layer of Th, at 10.9×10¹⁴ cations/cm²", "family": "thinner and thicker dipole layers between amorphous silica and largely crystalline hafnia", "design": {"dopant": "Th", "codopant": null, "share": 50, "cations": 12}, "added_cations_1e14_per_cm2": {"Th": 10.88}, "method": "Learned potentials made this structure. NEP89 quenched the two films, and PET-MAD relaxed them, and then, with every mass set to 25 u, melted the middle of the stack at 5000 K, held it at 3200 K for 4.5 ps, cooled it to 1400 K in 9 ps and then to 100 K, and relaxed it. r²SCAN at 500 eV (PAW, Γ point, dipole correction) then relaxed it for up to 12 steps, towards 0.12 eV/Å. Atoms tagged 0 stayed where the potentials put them, and those tagged 2 moved as one body. The undoped stacks' and crystalline oxides' values were calculated beforehand in the DFT code, with the same PAW files. A threshold shift is the vacuum step of a blank, which is the same stack with a layer of HfO₂, less this stack's. The blank's layer has as many cations as this one. What HSE06 adds to the blank is taken from a blank with eight. No cell was tested for whether bonds still join the silica to the hafnia.", "check_against_measurements": "At this dose the method failed its check. With La, Al and Y, mean shifts from the blank were 0.37 V off, where predicting no shift gives 0.29, though the three came out in the measured order. From the stack with no layer, which wasn't the check's zero, they were 0.20 V off. The measured values were interpolated or scaled from other doses, and the other elements and quantities are unchecked at this one. No measured shift was compared for Th.", "limits": "There is no silicon channel, gate metal or fixed charge, and the layer was put at the interface by hand. The potentials have no explicit long-range electrostatics. PET-MAD's energies favour large dipoles more than r²SCAN's do, so it probably exaggerates differences between layers. The slab's free faces can set its gap. The melt's height is fixed by an assumed volume for each oxide, which the added thickness mostly repeats.", "note": "This is one small glass. Its step scatters from glass to glass by 0.6 to 1.2 V, depending on the layer, so only the mean of many is a prediction. A state's shares are as the DFT code divides it among the atoms, and another division would give other shares.", "zero_of_the_shifts": "The blank only adds HfO₂ to HfO₂, which should shift nothing, yet its vacuum step lies 0.41 ± 0.05 V from that of the stack with no layer, for an unknown cause. So the zero of these shifts is unsure by about that much, and those from the blank were mostly more negative than the measured ones.", "threshold_shift_of_all_cells_V": {"mean": -0.515, "standard_error": 0.069, "cells": 127, "mean_from_the_stack_with_no_layer": -0.105}, "r2SCAN": {"vacuum_step_hafnia_less_silica_eV": 0.087, "slab_gap_eV": 3.834, "highest_filled_state_shares": {"O": 0.95, "Si": 0.0, "Hf": 0.04, "Th": 0.01}, "lowest_empty_state_shares": {"O": 0.7, "Si": 0.23, "Hf": 0.0, "Th": 0.07}, "threshold_shift_V": -1.171, "largest_force_left_eV_per_angstrom": 0.103, "dopants": {"Th": {"effective_coordination_number": 5.76, "oxygen_bond_angstrom": 2.348, "share_of_its_oxygens_on_Si": 0.14, "share_of_its_oxygens_on_Hf": 0.67}}, "Si_O_Si_bridges": 45, "oxygens_on_one_Si": 6, "O_O_bonds": 0}, "structure_from_the_learned_potentials": {"cell_angstrom": [10.5, 10.5, 32.0], "elements": "O O O Si O O Si O O Si Si Si O O Si Si O Si O Si O Si Si Si O O Si O Si O O O Si Si O O Si O O Si O O Si O O O O O O O O O O Si O Si Si O O Si O O O O O O O O Si O O O O O O O Hf Hf Hf Hf Hf Hf O Hf O Hf O O O O Hf O Hf O O O Hf O O Hf O O O O O O Hf Hf O O O O Hf Hf O O O O O O O O O O Hf O O O O O Hf Hf Hf Hf O Hf O Hf O O O O O Hf Th O Th O O O O Th O O O O O O Th Th Th Th O O Th Th Th O O O O Th Th O O O O O O O", "tags": "100100001000001110111101111100100010100001000010111100110001100001110101211222212111111212221122221122111111212121212111212221212211222212121221111111111111111111111111111111111111", "positions_angstrom": [[4.41, 10.21, 18.211], [1.394, 6.51, 7.736], [8.62, 4.161, 5.479], [0.465, 6.395, 11.274], [8.257, 10.079, 9.019], [5.277, 7.773, 5.951], [3.845, 8.242, 6.519], [9.301, 0.424, 6.917], [5.326, 8.163, 10.538], [4.896, 7.31, 9.229], [1.675, 0.043, 9.105], [8.517, 4.153, 8.607], [9.757, 8.275, 7.65], [2.667, 0.768, 8.068], [8.467, 10.095, 10.661], [7.094, 2.373, 11.306], [3.774, 6.491, 12.666], [6.628, 7.547, 6.805], [4.194, 5.999, 9.986], [1.823, 0.829, 12.237], [4.095, 2.093, 10.238], [0.144, 9.087, 12.627], [4.367, 3.67, 6.522], [6.438, 7.867, 11.694], [1.103, 1.223, 15.47], [9.722, 5.556, 11.948], [8.207, 5.19, 11.477], [0.737, 1.868, 12.886], [2.022, 5.938, 6.354], [6.277, 7.185, 8.372], [7.999, 1.054, 11.213], [3.202, 4.806, 6.387], [3.911, 0.792, 7.057], [8.727, 9.536, 7.568], [6.529, 2.692, 9.821], [3.847, 7.892, 8.123], [0.573, 2.421, 14.486], [3.892, 2.138, 6.099], [4.679, 3.568, 8.111], [0.535, 7.675, 8.457], [0.061, 2.708, 6.648], [2.542, 9.381, 15.806], [7.195, 4.681, 6.149], [7.486, 8.92, 6.737], [1.434, 8.998, 8.701], [0.747, 5.16, 5.637], [9.953, 9.803, 11.31], [3.81, 9.864, 6.276], [0.02, 7.043, 9.861], [7.427, 0.474, 14.061], [7.109, 6.35, 11.778], [3.265, 1.484, 12.629], [7.202, 4.192, 7.687], [10.064, 4.243, 6.299], [7.648, 8.891, 11.352], [3.442, 5.577, 11.404], [5.148, 2.332, 9.04], [7.341, 6.294, 6.088], [0.371, 0.977, 8.903], [4.23, 2.475, 11.802], [1.982, 0.356, 10.678], [2.702, 7.331, 5.764], [9.688, 4.899, 7.75], [8.979, 2.593, 8.724], [5.714, 4.137, 5.671], [1.822, 5.532, 11.118], [3.871, 4.055, 11.96], [8.266, 5.02, 9.897], [9.943, 1.676, 7.772], [5.78, 2.193, 12.276], [5.21, 1.019, 8.053], [5.883, 8.256, 13.141], [10.009, 0.87, 26.521], [8.653, 1.587, 21.57], [9.954, 9.759, 22.927], [1.26, 3.263, 24.505], [3.012, 4.68, 24.986], [1.26, 2.018, 26.093], [8.266, 7.262, 26.096], [9.601, 4.318, 19.008], [6.512, 4.682, 24.986], [8.159, 3.325, 22.33], [2.128, 9.919, 20.35], [8.797, 8.17, 22.401], [0.287, 7.324, 16.999], [3.546, 0.707, 19.825], [2.575, 7.751, 22.228], [8.271, 8.512, 24.514], [8.657, 4.927, 17.374], [1.262, 5.791, 24.706], [10.013, 9.927, 24.999], [1.263, 8.512, 24.513], [1.38, 2.89, 22.366], [3.334, 2.223, 21.394], [10.016, 8.559, 26.475], [3.011, 8.561, 26.469], [8.261, 2.016, 26.091], [3.01, 3.313, 26.461], [4.977, 10.016, 20.914], [6.443, 5.847, 20.711], [10.01, 3.312, 26.466], [4.761, 0.542, 24.702], [9.148, 2.351, 18.779], [4.993, 6.923, 21.476], [6.634, 9.477, 22.819], [3.165, 10.067, 22.968], [4.57, 8.621, 22.334], [6.945, 6.043, 16.684], [4.763, 5.795, 24.698], [6.37, 5.661, 18.665], [6.509, 3.312, 26.457], [2.887, 4.41, 22.807], [3.009, 9.929, 24.995], [6.906, 0.444, 21.402], [3.016, 6.118, 26.514], [6.495, 4.666, 22.714], [8.263, 0.539, 24.707], [0.266, 9.574, 18.352], [0.903, 3.857, 20.632], [0.131, 8.287, 20.99], [3.011, 0.872, 26.517], [10.084, 3.991, 22.811], [1.259, 0.54, 24.708], [4.759, 3.269, 24.502], [6.511, 9.93, 24.994], [6.284, 2.116, 22.409], [6.513, 6.119, 26.513], [0.867, 1.102, 21.896], [8.267, 3.263, 24.505], [8.264, 5.792, 24.702], [0.6, 7.583, 19.017], [4.738, 3.412, 22.282], [4.76, 2.018, 26.087], [4.764, 7.265, 26.092], [10.012, 6.117, 26.518], [10.013, 4.678, 24.99], [8.12, 9.955, 20.052], [1.263, 7.264, 26.097], [6.266, 1.333, 19.676], [6.514, 8.561, 26.466], [3.591, 4.614, 17.175], [4.762, 8.517, 24.51], [6.509, 0.872, 26.515], [1.395, 9.515, 22.206], [10.308, 0.78, 19.821], [7.806, 3.679, 12.018], [6.785, 9.944, 18.188], [9.893, 6.714, 22.992], [2.269, 6.331, 15.12], [2.086, 6.419, 19.632], [4.974, 4.165, 20.415], [0.312, 9.651, 16.125], [7.939, 4.203, 20.474], [7.694, 7.284, 21.055], [6.445, 1.392, 16.907], [6.312, 4.117, 16.221], [5.212, 9.672, 15.427], [9.556, 2.947, 14.83], [1.137, 6.134, 21.826], [0.01, 5.427, 15.826], [7.154, 2.319, 14.962], [7.439, 8.882, 14.826], [0.729, 4.433, 17.752], [9.952, 6.164, 19.743], [3.793, 7.967, 14.477], [3.794, 4.575, 15.089], [6.261, 3.205, 18.523], [0.72, 7.613, 12.3], [4.163, 2.311, 18.37], [8.375, 6.547, 15.289], [1.532, 9.906, 12.993], [3.891, 0.753, 16.302], [2.673, 4.02, 19.042], [6.829, 8.049, 17.053], [1.8, 1.715, 19.057], [9.766, 9.036, 13.975], [8.562, 10.026, 16.513], [5.203, 6.492, 15.422], [4.669, 2.394, 14.958], [1.514, 3.745, 14.739]]}, "structure_after_r2SCAN": {"cell_angstrom": [10.5, 10.5, 32.0], "elements": "O O O Si O O Si O O Si Si Si O O Si Si O Si O Si O Si Si Si O O Si O Si O O O Si Si O O Si O O Si O O Si O O O O O O O O O O Si O Si Si O O Si O O O O O O O O Si O O O O O O O Hf Hf Hf Hf Hf Hf O Hf O Hf O O O O Hf O Hf O O O Hf O O Hf O O O O O O Hf Hf O O O O Hf Hf O O O O O O O O O O Hf O O O O O Hf Hf Hf Hf O Hf O Hf O O O O O Hf Th O Th O O O O Th O O O O O O Th Th Th Th O O Th Th Th O O O O Th Th O O O O O O O", "tags": "100100001000001110111101111100100010100001000010111100110001100001110101211222212111111212221122221122111111212121212111212221212211222212121221111111111111111111111111111111111111", "positions_angstrom": [[4.488, 10.471, 17.981], [1.394, 6.51, 7.736], [8.62, 4.161, 5.479], [0.473, 6.424, 11.269], [8.257, 10.079, 9.019], [5.277, 7.773, 5.951], [3.845, 8.242, 6.519], [9.301, 0.424, 6.917], [5.325, 8.217, 10.489], [4.896, 7.31, 9.229], [1.675, 0.043, 9.105], [8.517, 4.153, 8.607], [9.757, 8.275, 7.65], [2.667, 0.768, 8.068], [8.492, 10.124, 10.644], [7.117, 2.387, 11.264], [3.813, 6.49, 12.628], [6.628, 7.547, 6.805], [4.202, 6.0, 9.958], [1.829, 0.913, 12.174], [4.1, 2.097, 10.234], [0.167, 9.149, 12.564], [4.367, 3.67, 6.522], [6.432, 7.92, 11.651], [1.133, 1.586, 15.25], [9.705, 5.62, 11.938], [8.196, 5.241, 11.458], [0.764, 2.036, 12.666], [2.022, 5.938, 6.354], [6.277, 7.185, 8.372], [8.058, 1.104, 11.131], [3.202, 4.806, 6.387], [3.911, 0.792, 7.057], [8.727, 9.536, 7.568], [6.543, 2.709, 9.781], [3.847, 7.892, 8.123], [0.603, 2.738, 14.229], [3.892, 2.138, 6.099], [4.679, 3.568, 8.111], [0.535, 7.675, 8.457], [0.061, 2.708, 6.648], [2.56, 9.742, 15.7], [7.195, 4.681, 6.149], [7.486, 8.92, 6.737], [1.434, 8.998, 8.701], [0.747, 5.16, 5.637], [9.996, 9.825, 11.226], [3.81, 9.864, 6.276], [0.012, 7.039, 9.846], [7.579, 0.742, 13.824], [7.074, 6.387, 11.716], [3.296, 1.466, 12.611], [7.202, 4.192, 7.687], [10.064, 4.243, 6.299], [7.675, 8.923, 11.341], [3.444, 5.59, 11.377], [5.148, 2.332, 9.04], [7.341, 6.294, 6.088], [0.371, 0.977, 8.903], [4.252, 2.481, 11.805], [2.028, 0.354, 10.649], [2.702, 7.331, 5.764], [9.688, 4.899, 7.75], [8.979, 2.593, 8.724], [5.714, 4.137, 5.671], [1.82, 5.548, 11.099], [3.874, 4.061, 11.904], [8.277, 5.036, 9.882], [9.943, 1.676, 7.772], [5.807, 2.194, 12.212], [5.21, 1.019, 8.053], [5.846, 8.375, 13.046], [10.046, 1.217, 26.21], [8.728, 1.995, 21.286], [9.995, 10.13, 22.62], [1.296, 3.61, 24.194], [3.049, 5.027, 24.675], [1.296, 2.364, 25.782], [8.302, 7.609, 25.785], [9.667, 4.654, 18.755], [6.548, 5.028, 24.675], [8.203, 3.716, 22.028], [2.167, 10.196, 20.062], [8.826, 8.553, 22.046], [0.31, 7.706, 16.754], [3.594, 0.978, 19.577], [2.635, 8.089, 21.988], [8.308, 8.858, 24.202], [8.728, 5.311, 17.124], [1.298, 6.138, 24.395], [10.049, 10.273, 24.688], [1.3, 8.859, 24.202], [1.409, 3.229, 22.069], [3.358, 2.569, 21.08], [10.052, 8.905, 26.164], [3.048, 8.907, 26.158], [8.298, 2.362, 25.78], [3.046, 3.66, 26.15], [5.055, 10.411, 20.661], [6.452, 6.182, 20.419], [10.047, 3.658, 26.155], [4.797, 0.889, 24.391], [9.159, 2.693, 18.443], [5.036, 7.335, 21.095], [6.686, 9.805, 22.527], [3.21, 10.432, 22.658], [4.614, 8.976, 22.043], [6.959, 6.346, 16.427], [4.8, 6.142, 24.387], [6.387, 5.958, 18.375], [6.545, 3.658, 26.146], [2.914, 4.751, 22.488], [3.046, 10.275, 24.684], [6.994, 0.815, 21.165], [3.053, 6.464, 26.203], [6.511, 5.041, 22.394], [8.3, 0.885, 24.396], [0.248, 9.915, 18.155], [0.858, 4.097, 20.286], [0.193, 8.597, 20.73], [3.047, 1.219, 26.206], [10.132, 4.382, 22.503], [1.295, 0.887, 24.397], [4.795, 3.615, 24.192], [6.547, 10.276, 24.683], [6.335, 2.488, 22.126], [6.549, 6.465, 26.202], [0.947, 1.438, 21.605], [8.303, 3.61, 24.194], [8.3, 6.138, 24.391], [0.674, 7.92, 18.771], [4.767, 3.747, 21.977], [4.796, 2.365, 25.776], [4.801, 7.611, 25.781], [10.048, 6.463, 26.207], [10.049, 5.025, 24.68], [8.23, 10.226, 19.925], [1.299, 7.61, 25.786], [6.461, 1.625, 19.385], [6.55, 8.907, 26.155], [3.691, 4.691, 16.865], [4.799, 8.864, 24.199], [6.545, 1.218, 26.204], [1.436, 9.844, 21.934], [10.344, 1.173, 19.558], [7.785, 3.724, 11.989], [6.863, 10.232, 18.007], [9.911, 7.101, 22.701], [2.282, 6.662, 14.975], [2.122, 6.702, 19.404], [5.022, 4.483, 20.12], [0.31, 10.01, 15.953], [7.994, 4.553, 20.161], [7.748, 7.562, 20.75], [6.423, 1.668, 16.656], [6.473, 4.382, 15.949], [5.187, 9.969, 15.149], [9.582, 3.252, 14.537], [1.166, 6.486, 21.587], [0.003, 5.807, 15.586], [7.211, 2.594, 14.73], [7.42, 9.182, 14.639], [0.779, 4.747, 17.45], [9.998, 6.516, 19.439], [3.75, 8.286, 14.412], [3.81, 4.869, 14.761], [6.324, 3.513, 18.253], [0.753, 7.672, 12.255], [4.242, 2.551, 18.199], [8.357, 6.862, 15.003], [1.523, 10.004, 12.96], [3.953, 1.12, 16.127], [2.691, 4.272, 18.729], [6.868, 8.355, 16.807], [1.851, 1.982, 18.69], [9.774, 9.147, 13.884], [8.567, 10.346, 16.307], [5.174, 6.757, 15.278], [4.707, 2.718, 14.662], [1.535, 4.075, 14.37]]}, "run_times": ["melt and quench of 2 cells with the learned potential PET-MAD, 64 runs (180 atoms): 2,198 to 5,347 s each on 4 vCPUs (AMD EPYC, Intel Xeon).", "r²SCAN relaxation, 127 runs (180 atoms): 214 to 1,680 s each on 16 vCPUs (AMD EPYC, Intel Xeon).", "HSE06 single point, 4 runs (180 atoms): 546 to 1,137 s each on 16 vCPUs (AMD EPYC, Intel Xeon)."]}